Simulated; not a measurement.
{"formula": "Ca2ZnGe", "space_group": "P2_1/m", "property": "Bader charges", "method": {"name": "r²SCAN, with Bader's analysis of the density", "program": "our DFT code", "known_error": "In our tests on over 100 crystals, our DFT code's and VASP's mean charges of an element differed by 0.01 e in the median, and by about 0.3 e at most, in perchlorates, where our DFT code's match a calculation with all the electrons."}, "notes": ["A Bader charge is not an oxidation state: in a salt it's usually smaller, and in an alloy it also counts how the atoms share the space.", "Our own script averages the atoms' charges, and gives any maximum of the density on a bond between two like atoms of a non-metal or metalloid to those atoms.", "Electrons between the atoms, as in an electride, count as an atom's unless the density has a maximum there."], "caution": "The crystal's structure or ground state is in some doubt; see the notes after the results.", "values": {"mean_charges_e": {"Ca": 1.35, "Zn": -0.88, "Ge": -1.82}, "mean_basin_volumes_Å3": {"Ca": 15.7, "Zn": 30.2, "Ge": 38.3}}, "structure": {"cell": {"a": 6.08, "b": 4.31, "c": 8.097, "beta": 109.71}, "sites": [["Ca", "2e", 0.2055, 0.25, 0.4232], ["Ca", "2e", 0.2183, 0.25, 0.9322], ["Zn", "2e", 0.6294, 0.25, 0.7789], ["Ge", "2e", 0.6432, 0.25, 0.2872]], "relaxed_in": "r²SCAN", "starting_structure": "a calculated one from the Alexandria database"}, "ground_state": {"method": "r²SCAN", "program": "our DFT code", "energy_above_hull_meV_per_atom": 32, "magnetic_order": "none"}, "notes_on_the_results": {"notes": ["The remaining notes are on the crystal's structure and ground state.", "The ground state's bands, in r²SCAN, touch or overlap only slightly, and that functional can close a real gap."]}, "run_times": {"this_property": ["Our DFT code, r²SCAN single point with Bader charges (8 atoms, 480 k-points): 13 s on 16 vCPUs (AMD EPYC)."]}}